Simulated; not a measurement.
{"formula": "Cs2AsS5", "space_group": "P-1", "property": "electric field gradients and quadrupole couplings", "method": {"name": "r²SCAN+rVV10", "program": "dft", "known_error": "In our tests on 74 crystals, 83 quadrupole couplings of various elements lay typically 10% from the measured ones, and within 25% four times in five, though small ones can be far off."}, "notes": ["The gradients are for atoms at rest. Vzz is the tensor's principal value of largest size. A coupling is the size of eQVzz/h, for the isotope's tabulated quadrupole moment Q (Stone, IAEA, INDC(NDS)-0833, 2021). A site's number counts its element's sites in the structure's order.", "The remaining notes are on the crystal's structure and ground state.", "The gap in r²SCAN+rVV10 is typically 20 to 30% too narrow, by our tests."], "caution": "Some of these results are doubtful; see the notes after them.", "structure": {"cell": {"a": 7.158, "b": 7.173, "c": 9.828, "alpha": 87.85, "beta": 88.15, "gamma": 86.97}, "sites": [["Cs", "2i", 0.1858, 0.3449, 0.3596], ["Cs", "2i", 0.2288, 0.7812, 0.9736], ["As", "2i", 0.2493, 0.2861, 0.7784], ["S", "2i", 0.0118, 0.1623, 0.7021], ["S", "2i", 0.2649, 0.2807, 0.9965], ["S", "2i", 0.3147, 0.539, 0.6722], ["S", "2i", 0.4149, 0.8987, 0.4554], ["S", "2i", 0.4893, 0.922, 0.2573]], "relaxed_in": "r²SCAN+rVV10", "starting_structure": "a guess, made by putting other elements into another crystal's structure, and relaxing or resizing it with learned potentials"}, "values": {"sites": {"Cs1": {"Vzz_1e21_V_per_m2": -2.66, "asymmetry": 0.53, "isotope": "133Cs", "quadrupole_coupling_size_MHz": 0.22, "highest_NQR_line_MHz": 0.046}, "Cs2": {"Vzz_1e21_V_per_m2": 4.52, "asymmetry": 0.9, "isotope": "133Cs", "quadrupole_coupling_size_MHz": 0.375, "highest_NQR_line_MHz": 0.073}, "As": {"Vzz_1e21_V_per_m2": 9.94, "asymmetry": 0.27, "Vzz_axis": "towards a neighbouring S", "isotope": "75As", "quadrupole_coupling_size_MHz": 74.7, "highest_NQR_line_MHz": 37.8}, "S1": {"Vzz_1e21_V_per_m2": 22.3, "asymmetry": 0.13, "isotope": "33S", "quadrupole_coupling_size_MHz": 37.4, "highest_NQR_line_MHz": 18.8}, "S2": {"Vzz_1e21_V_per_m2": 21.7, "asymmetry": 0.16, "isotope": "33S", "quadrupole_coupling_size_MHz": 36.4, "highest_NQR_line_MHz": 18.3}, "S3": {"Vzz_1e21_V_per_m2": 22.5, "asymmetry": 0.16, "isotope": "33S", "quadrupole_coupling_size_MHz": 37.8, "highest_NQR_line_MHz": 19.0}, "S4": {"Vzz_1e21_V_per_m2": -28.0, "asymmetry": 0.5, "isotope": "33S", "quadrupole_coupling_size_MHz": 47.1, "highest_NQR_line_MHz": 24.5}, "S5": {"Vzz_1e21_V_per_m2": -21.0, "asymmetry": 0.97, "isotope": "33S", "quadrupole_coupling_size_MHz": 35.2, "highest_NQR_line_MHz": 20.2}}}, "ground_state": {"method": "r²SCAN+rVV10", "program": "dft", "energy_above_hull_meV_per_atom": 0, "magnetic_order": "none"}, "notes_on_the_results": {"notes": ["By Löwdin's projections, As's p orbital along the axis of Vzz holds 0.93 electrons, and the two across it 0.92 each on average. These counts move charge from anions to cations, so they compare only between sites with like neighbours, and to about 0.03 electron. In our tests an imbalance of under 0.2 electron followed the gradient poorly.", "Where the asymmetry is near 1, Vzz's sign and axis say little."]}, "run_times": {"this_property": ["r²SCAN+rVV10 single point with electric field gradients (16 atoms, 90 k-points): 26 s on 16 vCPUs (Intel Xeon).", "r²SCAN+rVV10 single point (16 atoms, 90 k-points): 27 s on 16 vCPUs (Intel Xeon).", "Together these used 14 vCPU-minutes."]}}